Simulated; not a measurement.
{"formula": "Na3Si17", "space_group": "Fd-3m", "property": "relaxed structure and ground state", "method": {"name": "PBE0", "program": "dft", "in_general": "The crystal is relaxed with density functional theory in a plane-wave PAW code, using PBE0, a hybrid functional with a quarter of exact exchange, with spin. DFT starts from a learned potential's guess (PET-MAD or PET-OMat) where that lies near the starting structure, and from the starting structure too where the guess goes far. A few collinear magnetic orders are tried wherever a moment survives, and the relaxation keeps the starting symmetry unless such an order lowers it. All this is at 0 K, for perfectly ordered crystals, without zero-point energy, spin–orbit coupling, a Hubbard U or long-range dispersion forces. Here r²SCAN relaxes each crystal first and searches its magnetic orders. PBE0 then relaxes it again on a coarser k-mesh, and its energy is corrected to the usual mesh by the change that r²SCAN shows between the two. In HSE06, where we tested it, that leaves an error of about 2 meV per atom in an insulator, and up to 20 in a metal. Where both functionals give a crystal no moments and a gap of over 0.15 eV, and r²SCAN shows that the coarser mesh displaces its structure, that is corrected in the same way."}, "notes": ["PBE0 began from r²SCAN's result, and ran on a coarser k-mesh. Its energy is corrected to the usual mesh by the change that r²SCAN shows between the two, which in a metal leaves it uncertain by 5 to 20 meV per atom."], "values": {"volume_Å3_per_atom": 19.77, "density_g_per_cm3": 2.3, "formation_energy_eV_per_atom": 0.037, "band_gap_eV": 0.0, "magnetic_order": "none"}, "structure": {"origin_choice": 2, "cell": {"a": 14.679}, "sites": [["Na", "8a", 0.125, 0.125, 0.125], ["Na", "16d", 0.5, 0.5, 0.5], ["Si", "8b", 0.375, 0.375, 0.375], ["Si", "32e", 0.282, 0.282, 0.282], ["Si", "96g", 0.0672, 0.0672, 0.8712]], "relaxed_in": "PBE0", "starting_structure": "a measured one from the Crystallography Open Database", "before_relaxation": {"space_group": "Fd-3m", "origin_choice": 2, "cell": {"a": 14.716}, "sites": [["Na", "8a", 0.125, 0.125, 0.125], ["Na", "16d", 0.5, 0.5, 0.5], ["Si", "8b", 0.375, 0.375, 0.375], ["Si", "32e", 0.282, 0.282, 0.282], ["Si", "96g", 0.0674, 0.0674, 0.8712]]}}, "measured": ["Measured at an unlisted temperature: a = 14.716 Å (Stefanoski et al., Crystal Growth & Design, 2013; COD 4507227). The relaxed volume is 0.8% smaller. In the measured cell, the relaxed fractional coordinates put every atom within 0.01 Å of its measured place."], "notes_on_the_results": {"notes": ["Relaxed Na₃Si₁₇: space group Fd-3m, 40 atoms in the primitive cell, 19.77 Å³ per atom, 2.30 g/cm³", "Neighbours: Na1 has 28 Si (12 at 3.91 and 16 at 3.99 Å). Na2 has 20 Si (2 at 3.18, 6 at 3.27 and 12 at 3.37 Å). Si1 has 4 Si at 2.37 Å and 4 Na at 3.18 Å. Si2 has 4 Si (3 at 2.36 and 1 at 2.37 Å) and 3 Na at 3.27 Å. Si3 has 4 Si (2 at 2.35, 1 at 2.36 and 1 at 2.40 Å) and 2 Na at 3.37 Å [2 more Na at 3.91 to 3.99 Å].", "Formation energy: 0.037 eV per atom, from bcc Na (space group Im-3m) and Si (space group Fd-3m).", "Magnetism: no moments.", "r²SCAN had relaxed the crystal to 19.92 Å³ per atom.", "Band gap (PBE0): none, so it is a metal."]}, "run_times": {"this_calculation": ["The learned potential PET-MAD, first guess at the structure, which DFT may not use (40 atoms): 10 s on 4 vCPUs (Intel Xeon).", "r²SCAN single point, 2 runs (40 atoms, 16 k-points): 12 s and 22 s (spin-polarised) on 4 vCPUs.", "r²SCAN single point, 3 runs (40 atoms): from 8 s (4×4×4 k-mesh, light settings) to 17 s (4×4×4 k-mesh, spin-polarised, light settings) on 16 vCPUs, summing to 35 s.", "r²SCAN relaxation, 2 runs (40 atoms): 9 s (4×4×4 k-mesh, 5 steps) and 14 s (5×5×5 k-mesh, 3 steps) on 16 vCPUs (AMD EPYC).", "PBE0 relaxation (40 atoms, 16 k-points, 4 steps): 7.0 min on 16 vCPUs (AMD EPYC).", "Together these used 2.2 vCPU-hours."]}}